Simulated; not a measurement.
{"material": "amorphous Sc₀.₆Ta₀.₄O₁.₉ on GaN", "family": "amorphous insulators on GaN and silicon carbide", "design": {"channel": "GaN", "host": "Sc", "guest": "Ta", "share": 0.4, "nitrogen": 0}, "what": "one periodic stack of amorphous Sc₀.₆Ta₀.₄O₁.₉ and GaN(0001), with two interfaces", "formula": "Ga120Sc23Ta15H18N120O81", "method": "Quenched from the melt with the learned potential PET-MAD, and partly relaxed in r²SCAN with the channel's inner planes held. The barriers use this stack's line-up, HSE06 edges for the channel, and dielectric-dependent PBE0 edges for the vibrating glass. The channel is two mirrored halves, whose backs are capped with hydrogen and face each other across a gap.", "check_against_measurements": {"summary": "Barriers for holes were compared with 18 photoemission values from three groups, mostly of simple oxides on GaN. A change of insulator within one group's values was 0.63 eV off, against 1.03 eV for predicting no change, but among the metal oxides alone it was hardly better than predicting no change. Barriers for electrons failed the same check (1.6 eV off, no better than no change), and oxynitrides, the interface's own dipole and the other properties are unchecked.", "properties": {"barrier for holes": {"bar": "missed, with an error in a change of 0.63 eV, where 0.5 was allowed and predicting no change gives 1.03", "least_change_taken_as_resolved": "0.65 eV"}}, "failed": {"barrier for electrons": "an error in a change of 1.63 eV, against a bar of 0.50 and 1.60 for predicting no change"}}, "known_limit": "Against 12 measured cases on GaN and SiC, ten of this method's conduction edges were within about 0.8 eV, as often high as low. MgO's was about 3 eV too low, and that of an oxide of Al and Ti 1.5 eV too high. So a change in the barrier for electrons between insulators was no better than predicting none.", "caveats": ["By our own rule, a cell is partly crystallised if its cations' strongest Bragg peak is over half a perfect crystal's. Glassy ones have 0.15 to 0.4 of it, and some lie between.", "The hybrid's gaps of these glasses can miss those of real films by about 2 eV either way. Silica's is 9.9 eV against a measured 8.9 (Afanas'ev and Stesmans, 2000), and MgO's barriers on GaN are 2.3 eV for holes and 0.1 for electrons, against a measured 1.2 and 2.8 (Supardan and colleagues, 2019)."], "quench_ps": 13.8, "partly_crystallised": false, "strongest_bragg_peak_of_the_cations": 0.376, "barriers_ev": {"electrons": 1.347, "holes": 1.271}, "r2scan_gap_at_one_k_point_ev": 2.283, "largest_force_left_ev_angstrom": 0.068, "structure_from_learned_potential": {"lattice_angstrom": [[9.567, 5.524, 0.0], [-9.567, 5.524, 0.0], [0.0, 0.0, 46.272]], "sites_fractional": [["Ga", 0.9985, 0.4985, 0.6053], ["Ga", 0.1666, 0.8331, 0.6056], ["Ga", 1.0, 0.0024, 0.607], ["Ga", 0.1666, 0.3335, 0.6054], ["Ga", 0.3346, 0.6642, 0.6048], ["Ga", 0.3334, 0.1682, 0.6062], ["Ga", 0.4977, 0.4982, 0.6065], ["Ga", 0.6667, 0.8367, 0.6069], ["Ga", 0.5016, 0.0025, 0.6069], ["Ga", 0.6663, 0.3352, 0.6084], ["Ga", 0.8308, 0.6672, 0.6044], ["Ga", 0.8323, 0.1667, 0.6079], ["N", 0.167, 0.6652, 0.5921], ["N", 0.3326, 0.0013, 0.5927], ["N", 0.1658, 0.1669, 0.5924], ["N", 0.3326, 0.4978, 0.5918], ["N", 0.5002, 0.8337, 0.5923], ["N", 0.4992, 0.3336, 0.5924], ["N", 0.6631, 0.6671, 0.5926], ["N", 0.8339, 0.0018, 0.5928], ["N", 0.6681, 0.1691, 0.5934], ["N", 0.8328, 0.5003, 0.5922], ["N", 0.0006, 0.8364, 0.5927], ["N", 0.9989, 0.332, 0.5925], ["Ga", 0.1666, 0.6663, 0.55], ["Ga", 0.3336, 0.0005, 0.5505], ["Ga", 0.1666, 0.1665, 0.5503], ["Ga", 0.3335, 0.4996, 0.5499], ["Ga", 0.5005, 0.8338, 0.5503], ["Ga", 0.5002, 0.3334, 0.5505], ["Ga", 0.6657, 0.6668, 0.5503], ["Ga", 0.8336, 0.0005, 0.5507], ["Ga", 0.6672, 0.1674, 0.551], ["Ga", 0.8327, 0.4993, 0.5502], ["Ga", 0.0004, 0.8344, 0.5503], ["Ga", 0.9995, 0.3327, 0.5503], ["N", 0.0, 0.5, 0.5364], ["N", 0.1667, 0.8333, 0.5364], ["N", 0.0, 0.0, 0.5364], ["N", 0.1667, 0.3333, 0.5364], ["N", 0.3333, 0.6667, 0.5364], ["N", 0.3333, 0.1667, 0.5364], ["N", 0.5, 0.5, 0.5364], ["N", 0.6667, 0.8333, 0.5364], ["N", 0.5, 0.0, 0.5364], ["N", 0.6667, 0.3333, 0.5364], ["N", 0.8333, 0.6667, 0.5364], ["N", 0.8333, 0.1667, 0.5364], ["Ga", 0.0, 0.5, 0.4941], ["Ga", 0.1667, 0.8333, 0.4941], ["Ga", 0.0, 0.0, 0.4941], ["Ga", 0.1667, 0.3333, 0.4941], ["Ga", 0.3333, 0.6667, 0.4941], ["Ga", 0.3333, 0.1667, 0.4941], ["Ga", 0.5, 0.5, 0.4941], ["Ga", 0.6667, 0.8333, 0.4941], ["Ga", 0.5, 0.0, 0.4941], ["Ga", 0.6667, 0.3333, 0.4941], ["Ga", 0.8333, 0.6667, 0.4941], ["Ga", 0.8333, 0.1667, 0.4941], ["N", 0.1667, 0.6667, 0.4803], ["N", 0.3333, 1.0, 0.4803], ["N", 0.1667, 0.1667, 0.4803], ["N", 0.3333, 0.5, 0.4803], ["N", 0.5, 0.8333, 0.4803], ["N", 0.5, 0.3333, 0.4803], ["N", 0.6667, 0.6667, 0.4803], ["N", 0.8333, 1.0, 0.4803], ["N", 0.6667, 0.1667, 0.4803], ["N", 0.8333, 0.5, 0.4803], ["N", 0.0, 0.8333, 0.4803], ["N", 1.0, 0.3333, 0.4803], ["Ga", 0.1667, 0.6667, 0.438], ["Ga", 0.3333, 1.0, 0.438], ["Ga", 0.1667, 0.1667, 0.438], ["Ga", 0.3333, 0.5, 0.438], ["Ga", 0.5, 0.8333, 0.438], ["Ga", 0.5, 0.3333, 0.438], ["Ga", 0.6667, 0.6667, 0.438], ["Ga", 0.8333, 1.0, 0.438], ["Ga", 0.6667, 0.1667, 0.438], ["Ga", 0.8333, 0.5, 0.438], ["Ga", 0.0, 0.8333, 0.438], ["Ga", 1.0, 0.3333, 0.438], ["N", 0.0, 0.5, 0.4241], ["N", 0.1667, 0.8333, 0.4241], ["N", 0.0, 0.0, 0.4241], ["N", 0.1667, 0.3333, 0.4241], ["N", 0.3333, 0.6667, 0.4241], ["N", 0.3333, 0.1667, 0.4241], ["N", 0.5, 0.5, 0.4241], ["N", 0.6667, 0.8333, 0.4241], ["N", 0.5, 0.0, 0.4241], ["N", 0.6667, 0.3333, 0.4241], ["N", 0.8333, 0.6667, 0.4241], ["N", 0.8333, 0.1667, 0.4241], ["Ga", 0.0, 0.5, 0.3819], ["Ga", 0.1667, 0.8333, 0.3819], ["Ga", 0.0, 0.0, 0.3819], ["Ga", 0.1667, 0.3333, 0.3819], ["Ga", 0.3333, 0.6667, 0.3819], ["Ga", 0.3333, 0.1667, 0.3819], ["Ga", 0.5, 0.5, 0.3819], ["Ga", 0.6667, 0.8333, 0.3819], ["Ga", 0.5, 0.0, 0.3819], ["Ga", 0.6667, 0.3333, 0.3819], ["Ga", 0.8333, 0.6667, 0.3819], ["Ga", 0.8333, 0.1667, 0.3819], ["N", 0.1667, 0.6667, 0.368], ["N", 0.3333, 1.0, 0.368], ["N", 0.1667, 0.1667, 0.368], ["N", 0.3333, 0.5, 0.368], ["N", 0.5, 0.8333, 0.368], ["N", 0.5, 0.3333, 0.368], ["N", 0.6667, 0.6667, 0.368], ["N", 0.8333, 1.0, 0.368], ["N", 0.6667, 0.1667, 0.368], ["N", 0.8333, 0.5, 0.368], ["N", 0.0, 0.8333, 0.368], ["N", 1.0, 0.3333, 0.368], ["H", 0.3333, 1.0, 0.346], ["H", 0.1667, 0.1667, 0.346], ["H", 0.3333, 0.5, 0.346], ["H", 0.5, 0.8333, 0.346], ["H", 0.6667, 0.6667, 0.346], ["H", 0.6667, 0.1667, 0.346], ["H", 0.8333, 0.5, 0.346], ["H", 0.0, 0.8333, 0.346], ["H", 1.0, 0.3333, 0.346], ["Ga", 0.0081, 0.4986, 0.0014], ["Ga", 0.1676, 0.829, 0.9998], ["Ga", 0.003, 0.9999, 0.9988], ["Ga", 0.172, 0.3324, 0.0007], ["Ga", 0.3364, 0.6702, 0.9984], ["Ga", 0.3413, 0.166, 0.0], ["Ga", 0.5038, 0.4951, 0.0008], ["Ga", 0.668, 0.8271, 0.0024], ["Ga", 0.507, 0.9989, 0.9991], ["Ga", 0.671, 0.3306, 0.9991], ["Ga", 0.8381, 0.667, 0.0017], ["Ga", 0.8402, 0.1693, 0.001], ["N", 0.1722, 0.6668, 0.0148], ["N", 0.3379, 0.9971, 0.0122], ["N", 0.1729, 0.1644, 0.0137], ["N", 0.3392, 0.5036, 0.0124], ["N", 0.5027, 0.8324, 0.014], ["N", 0.5053, 0.3305, 0.0143], ["N", 0.6686, 0.6617, 0.0155], ["N", 0.8349, 0.998, 0.0132], ["N", 0.67, 0.1654, 0.0139], ["N", 0.8378, 0.4976, 0.0129], ["N", 0.0042, 0.835, 0.0138], ["N", 0.0066, 0.3322, 0.0154], ["Ga", 0.168, 0.667, 0.0563], ["Ga", 0.334, 0.9995, 0.0554], ["Ga", 0.1675, 0.1662, 0.0558], ["Ga", 0.3342, 0.5012, 0.0555], ["Ga", 0.4996, 0.8331, 0.0561], ["Ga", 0.5007, 0.3328, 0.0563], ["Ga", 0.6666, 0.6657, 0.0569], ["Ga", 0.834, 0.0, 0.0559], ["Ga", 0.6668, 0.1664, 0.0559], ["Ga", 0.8336, 0.4991, 0.0558], ["Ga", 0.001, 0.8342, 0.056], ["Ga", 0.001, 0.3333, 0.0568], ["N", 0.0, 0.5, 0.07], ["N", 0.1667, 0.8333, 0.07], ["N", 0.0, 0.0, 0.07], ["N", 0.1667, 0.3333, 0.07], ["N", 0.3333, 0.6667, 0.07], ["N", 0.3333, 0.1667, 0.07], ["N", 0.5, 0.5, 0.07], ["N", 0.6667, 0.8333, 0.07], ["N", 0.5, 0.0, 0.07], ["N", 0.6667, 0.3333, 0.07], ["N", 0.8333, 0.6667, 0.07], ["N", 0.8333, 0.1667, 0.07], ["Ga", 0.0, 0.5, 0.1123], ["Ga", 0.1667, 0.8333, 0.1123], ["Ga", 0.0, 0.0, 0.1123], ["Ga", 0.1667, 0.3333, 0.1123], ["Ga", 0.3333, 0.6667, 0.1123], ["Ga", 0.3333, 0.1667, 0.1123], ["Ga", 0.5, 0.5, 0.1123], ["Ga", 0.6667, 0.8333, 0.1123], ["Ga", 0.5, 0.0, 0.1123], ["Ga", 0.6667, 0.3333, 0.1123], ["Ga", 0.8333, 0.6667, 0.1123], ["Ga", 0.8333, 0.1667, 0.1123], ["N", 0.1667, 0.6667, 0.1261], ["N", 0.3333, 1.0, 0.1261], ["N", 0.1667, 0.1667, 0.1261], ["N", 0.3333, 0.5, 0.1261], ["N", 0.5, 0.8333, 0.1261], ["N", 0.5, 0.3333, 0.1261], ["N", 0.6667, 0.6667, 0.1261], ["N", 0.8333, 1.0, 0.1261], ["N", 0.6667, 0.1667, 0.1261], ["N", 0.8333, 0.5, 0.1261], ["N", 0.0, 0.8333, 0.1261], ["N", 1.0, 0.3333, 0.1261], ["Ga", 0.1667, 0.6667, 0.1684], ["Ga", 0.3333, 1.0, 0.1684], ["Ga", 0.1667, 0.1667, 0.1684], ["Ga", 0.3333, 0.5, 0.1684], ["Ga", 0.5, 0.8333, 0.1684], ["Ga", 0.5, 0.3333, 0.1684], ["Ga", 0.6667, 0.6667, 0.1684], ["Ga", 0.8333, 1.0, 0.1684], ["Ga", 0.6667, 0.1667, 0.1684], ["Ga", 0.8333, 0.5, 0.1684], ["Ga", 0.0, 0.8333, 0.1684], ["Ga", 1.0, 0.3333, 0.1684], ["N", 0.0, 0.5, 0.1822], ["N", 0.1667, 0.8333, 0.1822], ["N", 0.0, 0.0, 0.1822], ["N", 0.1667, 0.3333, 0.1822], ["N", 0.3333, 0.6667, 0.1822], ["N", 0.3333, 0.1667, 0.1822], ["N", 0.5, 0.5, 0.1822], ["N", 0.6667, 0.8333, 0.1822], ["N", 0.5, 0.0, 0.1822], ["N", 0.6667, 0.3333, 0.1822], ["N", 0.8333, 0.6667, 0.1822], ["N", 0.8333, 0.1667, 0.1822], ["Ga", 0.0, 0.5, 0.2245], ["Ga", 0.1667, 0.8333, 0.2245], ["Ga", 0.0, 0.0, 0.2245], ["Ga", 0.1667, 0.3333, 0.2245], ["Ga", 0.3333, 0.6667, 0.2245], ["Ga", 0.3333, 0.1667, 0.2245], ["Ga", 0.5, 0.5, 0.2245], ["Ga", 0.6667, 0.8333, 0.2245], ["Ga", 0.5, 0.0, 0.2245], ["Ga", 0.6667, 0.3333, 0.2245], ["Ga", 0.8333, 0.6667, 0.2245], ["Ga", 0.8333, 0.1667, 0.2245], ["N", 0.1667, 0.6667, 0.2383], ["N", 0.3333, 1.0, 0.2383], ["N", 0.1667, 0.1667, 0.2383], ["N", 0.3333, 0.5, 0.2383], ["N", 0.5, 0.8333, 0.2383], ["N", 0.5, 0.3333, 0.2383], ["N", 0.6667, 0.6667, 0.2383], ["N", 0.8333, 1.0, 0.2383], ["N", 0.6667, 0.1667, 0.2383], ["N", 0.8333, 0.5, 0.2383], ["N", 0.0, 0.8333, 0.2383], ["N", 1.0, 0.3333, 0.2383], ["H", 0.3333, 1.0, 0.2604], ["H", 0.1667, 0.1667, 0.2604], ["H", 0.3333, 0.5, 0.2604], ["H", 0.5, 0.8333, 0.2604], ["H", 0.6667, 0.6667, 0.2604], ["H", 0.6667, 0.1667, 0.2604], ["H", 0.8333, 0.5, 0.2604], ["H", 0.0, 0.8333, 0.2604], ["H", 1.0, 0.3333, 0.2604], ["O", 0.5429, 0.9938, 0.959], ["O", 0.4889, 0.8738, 0.8981], ["O", 0.4867, 0.6456, 0.6956], ["Ta", 0.1567, 0.9044, 0.8825], ["Sc", 0.3202, 0.1226, 0.8315], ["Ta", 0.1405, 0.659, 0.9342], ["O", 0.7991, 0.324, 0.8047], ["O", 0.853, 0.1722, 0.648], ["Sc", 0.6123, 0.6258, 0.7306], ["O", 0.9876, 0.4887, 0.6459], ["O", 0.9644, 0.6386, 0.7994], ["O", 0.8679, 0.2616, 0.903], ["Sc", 0.6778, 0.6771, 0.6674], ["Sc", 0.1402, 0.992, 0.7749], ["O", 0.8837, 0.9941, 0.8779], ["O", 0.5887, 0.1578, 0.8334], ["O", 0.6504, 0.3495, 0.6466], ["Ta", 0.3079, 0.3188, 0.7682], ["O", 0.1157, 0.9877, 0.9123], ["O", 0.3644, 0.1795, 0.9591], ["O", 0.5596, 0.9417, 0.7915], ["O", 0.3666, 0.3223, 0.9129], ["O", 0.4591, 0.1691, 0.6987], ["O", 0.2358, 0.1775, 0.7994], ["Sc", 0.0334, 0.3407, 0.9372], ["O", 0.3052, 0.8507, 0.7041], ["O", 0.3368, 0.9985, 0.8631], ["Sc", 0.8423, 0.6051, 0.89], ["Sc", 0.3384, 0.8272, 0.6629], ["Sc", 0.9629, 0.1469, 0.7378], ["O", 0.4893, 0.5076, 0.647], ["O", 0.0147, 0.0326, 0.6476], ["O", 0.4723, 0.3109, 0.8418], ["Ta", 0.5166, 0.3025, 0.9315], ["O", 0.1769, 0.3209, 0.9613], ["O", 0.916, 0.118, 0.8295], ["Sc", 0.5301, 0.0443, 0.8721], ["Ta", 0.3351, 0.5176, 0.6746], ["Sc", 0.1491, 0.6767, 0.7283], ["O", 0.7569, 0.0495, 0.7138], ["O", 0.2168, 0.7973, 0.9032], ["O", 0.0084, 0.0193, 0.9596], ["Sc", 0.1924, 0.1721, 0.9388], ["O", 0.1508, 0.8655, 0.7448], ["Sc", 0.714, 0.1632, 0.9338], ["O", 0.7998, 0.7015, 0.7529], ["O", 0.9884, 0.77, 0.8664], ["O", 0.0001, 0.0009, 0.7471], ["O", 0.8152, 0.6758, 0.9627], ["O", 0.814, 0.8294, 0.6958], ["O", 0.1693, 0.3451, 0.6464], ["O", 0.148, 0.7892, 0.9612], ["O", 0.8321, 0.6747, 0.6443], ["Ta", 0.1723, 0.1559, 0.6725], ["O", 0.6533, 0.4839, 0.9146], ["O", 0.4677, 0.4588, 0.7512], ["O", 0.7696, 0.4571, 0.86], ["Sc", 0.979, 0.6515, 0.6628], ["O", 0.5261, 0.4728, 0.9609], ["O", 0.6401, 0.9687, 0.8508], ["O", 0.6736, 0.4943, 0.8029], ["O", 0.4846, 0.9833, 0.6456], ["Ta", 0.5236, 0.8359, 0.9358], ["Ta", 0.2846, 0.5227, 0.8315], ["O", 0.2888, 0.9599, 0.8015], ["Sc", 0.6268, 0.8046, 0.87], ["Ta", 0.6537, 0.3625, 0.83], ["Ta", 0.3625, 0.8419, 0.7936], ["Sc", 0.0091, 0.342, 0.6675], ["O", 0.7567, 0.7904, 0.8377], ["O", 0.5161, 0.6623, 0.9156], ["O", 0.3101, 0.1533, 0.7495], ["O", 0.3273, 0.7181, 0.8241], ["O", 0.553, 0.1814, 0.908], ["Ta", 0.6385, 0.9787, 0.7465], ["Ta", 0.9351, 0.9612, 0.8388], ["O", 0.315, 0.3396, 0.6894], ["O", 0.3376, 0.6529, 0.6454], ["O", 0.4372, 0.6104, 0.86], ["O", 0.3179, 0.1839, 0.6462], ["Sc", 0.9052, 0.9677, 0.921], ["O", 0.1927, 0.5215, 0.9155], ["O", 0.34, 0.4517, 0.8022], ["O", 0.1296, 0.0381, 0.8525], ["O", 0.9657, 0.5882, 0.9171], ["O", 0.1862, 0.3884, 0.8616], ["O", 0.6318, 0.7733, 0.963], ["O", 0.8623, 0.2134, 0.9623], ["O", 0.1718, 0.0233, 0.6974], ["Sc", 0.5197, 0.3462, 0.6737], ["O", 0.0096, 0.4944, 0.7521], ["O", 0.6535, 0.302, 0.9589], ["O", 0.1502, 0.3046, 0.7527], ["O", 0.2814, 0.7227, 0.7638], ["O", 0.159, 0.8028, 0.6454], ["Sc", 0.953, 0.8238, 0.7233], ["O", 0.6889, 0.8491, 0.6466], ["Ta", 0.3391, 0.0293, 0.7218], ["Sc", 0.7249, 0.0996, 0.8137], ["Sc", 0.8265, 0.0025, 0.6732], ["O", 0.1032, 0.4746, 0.8141], ["O", 0.5964, 0.7986, 0.7463], ["Sc", 0.9772, 0.2159, 0.8755], ["O", 0.3516, 0.7147, 0.9578], ["O", 0.8, 0.1003, 0.7695], ["O", 0.9968, 0.6773, 0.7044], ["O", 0.0528, 0.504, 0.963], ["O", 0.7885, 0.7542, 0.908], ["O", 0.1789, 0.5143, 0.6934], ["O", 0.6413, 0.5248, 0.6968], ["Sc", 0.8147, 0.6929, 0.7951], ["Sc", 0.335, 0.4854, 0.8969], ["O", 0.0618, 0.1987, 0.9117], ["Ta", 0.6647, 0.6385, 0.9394], ["Ta", 0.969, 0.4806, 0.7907], ["O", 0.4822, 0.0132, 0.7445], ["O", 0.7223, 0.9744, 0.9257], ["O", 0.0198, 0.1809, 0.6935], ["O", 0.9763, 0.8975, 0.8035]]}, "structure_after_r2scan": {"lattice_angstrom": [[9.567, 5.524, 0.0], [-9.567, 5.524, 0.0], [0.0, 0.0, 46.272]], "sites_fractional": [["Ga", 0.9965, 0.4992, 0.6054], ["Ga", 0.1651, 0.8331, 0.6059], ["Ga", 0.9984, 0.0036, 0.607], ["Ga", 0.1647, 0.3343, 0.6053], ["Ga", 0.3329, 0.6655, 0.6047], ["Ga", 0.331, 0.1687, 0.6063], ["Ga", 0.4959, 0.4989, 0.6063], ["Ga", 0.6653, 0.8376, 0.6066], ["Ga", 0.4991, 0.0022, 0.6072], ["Ga", 0.6638, 0.3357, 0.6084], ["Ga", 0.8294, 0.6677, 0.6045], ["Ga", 0.8305, 0.1675, 0.6077], ["N", 0.1652, 0.6658, 0.5921], ["N", 0.3306, 0.0017, 0.5929], ["N", 0.1641, 0.1678, 0.5923], ["N", 0.331, 0.4988, 0.5918], ["N", 0.4987, 0.8345, 0.5923], ["N", 0.4969, 0.334, 0.5924], ["N", 0.662, 0.6677, 0.5926], ["N", 0.8328, 0.0027, 0.5927], ["N", 0.6658, 0.1693, 0.5936], ["N", 0.8309, 0.5008, 0.5922], ["N", 0.9993, 0.837, 0.5929], ["N", 0.9974, 0.333, 0.5925], ["Ga", 0.1664, 0.6664, 0.5501], ["Ga", 0.3334, 0.0005, 0.5506], ["Ga", 0.1664, 0.1666, 0.5503], ["Ga", 0.3333, 0.4997, 0.5499], ["Ga", 0.5004, 0.834, 0.5503], ["Ga", 0.4999, 0.3335, 0.5506], ["Ga", 0.6656, 0.6669, 0.5504], ["Ga", 0.8335, 0.0007, 0.5506], ["Ga", 0.6668, 0.1673, 0.5511], ["Ga", 0.8324, 0.4994, 0.5503], ["Ga", 0.0003, 0.8344, 0.5505], ["Ga", 0.9993, 0.3329, 0.5504], ["N", 0.0, 0.5, 0.5364], ["N", 0.1667, 0.8333, 0.5364], ["N", 0.0, 0.0, 0.5364], ["N", 0.1667, 0.3333, 0.5364], ["N", 0.3333, 0.6667, 0.5364], ["N", 0.3333, 0.1667, 0.5364], ["N", 0.5, 0.5, 0.5364], ["N", 0.6667, 0.8333, 0.5364], ["N", 0.5, 0.0, 0.5364], ["N", 0.6667, 0.3333, 0.5364], ["N", 0.8333, 0.6667, 0.5364], ["N", 0.8333, 0.1667, 0.5364], ["Ga", 0.0, 0.5, 0.4941], ["Ga", 0.1667, 0.8333, 0.4941], ["Ga", 0.0, 0.0, 0.4941], ["Ga", 0.1667, 0.3333, 0.4941], ["Ga", 0.3333, 0.6667, 0.4941], ["Ga", 0.3333, 0.1667, 0.4941], ["Ga", 0.5, 0.5, 0.4941], ["Ga", 0.6667, 0.8333, 0.4941], ["Ga", 0.5, 0.0, 0.4941], ["Ga", 0.6667, 0.3333, 0.4941], ["Ga", 0.8333, 0.6667, 0.4941], ["Ga", 0.8333, 0.1667, 0.4941], ["N", 0.1667, 0.6667, 0.4803], ["N", 0.3333, 1.0, 0.4803], ["N", 0.1667, 0.1667, 0.4803], ["N", 0.3333, 0.5, 0.4803], ["N", 0.5, 0.8333, 0.4803], ["N", 0.5, 0.3333, 0.4803], ["N", 0.6667, 0.6667, 0.4803], ["N", 0.8333, 1.0, 0.4803], ["N", 0.6667, 0.1667, 0.4803], ["N", 0.8333, 0.5, 0.4803], ["N", 0.0, 0.8333, 0.4803], ["N", 1.0, 0.3333, 0.4803], ["Ga", 0.1667, 0.6667, 0.438], ["Ga", 0.3333, 1.0, 0.438], ["Ga", 0.1667, 0.1667, 0.438], ["Ga", 0.3333, 0.5, 0.438], ["Ga", 0.5, 0.8333, 0.438], ["Ga", 0.5, 0.3333, 0.438], ["Ga", 0.6667, 0.6667, 0.438], ["Ga", 0.8333, 1.0, 0.438], ["Ga", 0.6667, 0.1667, 0.438], ["Ga", 0.8333, 0.5, 0.438], ["Ga", 0.0, 0.8333, 0.438], ["Ga", 1.0, 0.3333, 0.438], ["N", 0.0, 0.5, 0.4241], ["N", 0.1667, 0.8333, 0.4241], ["N", 0.0, 0.0, 0.4241], ["N", 0.1667, 0.3333, 0.4241], ["N", 0.3333, 0.6667, 0.4241], ["N", 0.3333, 0.1667, 0.4241], ["N", 0.5, 0.5, 0.4241], ["N", 0.6667, 0.8333, 0.4241], ["N", 0.5, 0.0, 0.4241], ["N", 0.6667, 0.3333, 0.4241], ["N", 0.8333, 0.6667, 0.4241], ["N", 0.8333, 0.1667, 0.4241], ["Ga", 0.0, 0.5, 0.3819], ["Ga", 0.1667, 0.8333, 0.3819], ["Ga", 0.0, 0.0, 0.3819], ["Ga", 0.1667, 0.3333, 0.3819], ["Ga", 0.3333, 0.6667, 0.3819], ["Ga", 0.3333, 0.1667, 0.3819], ["Ga", 0.5, 0.5, 0.3819], ["Ga", 0.6667, 0.8333, 0.3819], ["Ga", 0.5, 0.0, 0.3819], ["Ga", 0.6667, 0.3333, 0.3819], ["Ga", 0.8333, 0.6667, 0.3819], ["Ga", 0.8333, 0.1667, 0.3819], ["N", 0.1667, 0.6667, 0.368], ["N", 0.3333, 1.0, 0.368], ["N", 0.1667, 0.1667, 0.368], ["N", 0.3333, 0.5, 0.368], ["N", 0.5, 0.8333, 0.368], ["N", 0.5, 0.3333, 0.368], ["N", 0.6667, 0.6667, 0.368], ["N", 0.8333, 1.0, 0.368], ["N", 0.6667, 0.1667, 0.368], ["N", 0.8333, 0.5, 0.368], ["N", 0.0, 0.8333, 0.368], ["N", 1.0, 0.3333, 0.368], ["H", 0.3333, 1.0, 0.346], ["H", 0.1667, 0.1667, 0.346], ["H", 0.3333, 0.5, 0.346], ["H", 0.5, 0.8333, 0.346], ["H", 0.6667, 0.6667, 0.346], ["H", 0.6667, 0.1667, 0.346], ["H", 0.8333, 0.5, 0.346], ["H", 0.0, 0.8333, 0.346], ["H", 1.0, 0.3333, 0.346], ["Ga", 0.0048, 0.4991, 0.0011], ["Ga", 0.1653, 0.829, 0.9991], ["Ga", 0.0007, 0.0007, 0.999], ["Ga", 0.1698, 0.3333, 0.0005], ["Ga", 0.3339, 0.6707, 0.9986], ["Ga", 0.3389, 0.1663, 0.9999], ["Ga", 0.5016, 0.4954, 0.001], ["Ga", 0.6657, 0.8279, 0.0024], ["Ga", 0.505, 0.9996, 0.9994], ["Ga", 0.6685, 0.3311, 0.999], ["Ga", 0.8359, 0.6678, 0.0014], ["Ga", 0.8378, 0.1696, 0.0008], ["N", 0.1695, 0.6669, 0.0146], ["N", 0.3354, 0.9971, 0.0122], ["N", 0.1712, 0.1655, 0.0136], ["N", 0.3374, 0.504, 0.0126], ["N", 0.5007, 0.8328, 0.0142], ["N", 0.5032, 0.3307, 0.0143], ["N", 0.6666, 0.6624, 0.0154], ["N", 0.8328, 0.9987, 0.0134], ["N", 0.6685, 0.1665, 0.0139], ["N", 0.8352, 0.4984, 0.0129], ["N", 0.0025, 0.8354, 0.0136], ["N", 0.0045, 0.3333, 0.0151], ["Ga", 0.1675, 0.667, 0.0562], ["Ga", 0.3336, 0.9994, 0.0553], ["Ga", 0.1673, 0.1664, 0.0558], ["Ga", 0.3338, 0.5012, 0.0555], ["Ga", 0.4994, 0.8332, 0.0561], ["Ga", 0.5005, 0.3328, 0.0563], ["Ga", 0.6665, 0.6658, 0.0569], ["Ga", 0.8337, 0.0002, 0.0559], ["Ga", 0.6667, 0.1667, 0.0559], ["Ga", 0.8332, 0.4993, 0.0557], ["Ga", 0.0008, 0.8342, 0.0558], ["Ga", 0.0008, 0.3335, 0.0566], ["N", 0.0, 0.5, 0.07], ["N", 0.1667, 0.8333, 0.07], ["N", 0.0, 0.0, 0.07], ["N", 0.1667, 0.3333, 0.07], ["N", 0.3333, 0.6667, 0.07], ["N", 0.3333, 0.1667, 0.07], ["N", 0.5, 0.5, 0.07], ["N", 0.6667, 0.8333, 0.07], ["N", 0.5, 0.0, 0.07], ["N", 0.6667, 0.3333, 0.07], ["N", 0.8333, 0.6667, 0.07], ["N", 0.8333, 0.1667, 0.07], ["Ga", 0.0, 0.5, 0.1123], ["Ga", 0.1667, 0.8333, 0.1123], ["Ga", 0.0, 0.0, 0.1123], ["Ga", 0.1667, 0.3333, 0.1123], ["Ga", 0.3333, 0.6667, 0.1123], ["Ga", 0.3333, 0.1667, 0.1123], ["Ga", 0.5, 0.5, 0.1123], ["Ga", 0.6667, 0.8333, 0.1123], ["Ga", 0.5, 0.0, 0.1123], ["Ga", 0.6667, 0.3333, 0.1123], ["Ga", 0.8333, 0.6667, 0.1123], ["Ga", 0.8333, 0.1667, 0.1123], ["N", 0.1667, 0.6667, 0.1261], ["N", 0.3333, 1.0, 0.1261], ["N", 0.1667, 0.1667, 0.1261], ["N", 0.3333, 0.5, 0.1261], ["N", 0.5, 0.8333, 0.1261], ["N", 0.5, 0.3333, 0.1261], ["N", 0.6667, 0.6667, 0.1261], ["N", 0.8333, 1.0, 0.1261], ["N", 0.6667, 0.1667, 0.1261], ["N", 0.8333, 0.5, 0.1261], ["N", 0.0, 0.8333, 0.1261], ["N", 1.0, 0.3333, 0.1261], ["Ga", 0.1667, 0.6667, 0.1684], ["Ga", 0.3333, 1.0, 0.1684], ["Ga", 0.1667, 0.1667, 0.1684], ["Ga", 0.3333, 0.5, 0.1684], ["Ga", 0.5, 0.8333, 0.1684], ["Ga", 0.5, 0.3333, 0.1684], ["Ga", 0.6667, 0.6667, 0.1684], ["Ga", 0.8333, 1.0, 0.1684], ["Ga", 0.6667, 0.1667, 0.1684], ["Ga", 0.8333, 0.5, 0.1684], ["Ga", 0.0, 0.8333, 0.1684], ["Ga", 1.0, 0.3333, 0.1684], ["N", 0.0, 0.5, 0.1822], ["N", 0.1667, 0.8333, 0.1822], ["N", 0.0, 0.0, 0.1822], ["N", 0.1667, 0.3333, 0.1822], ["N", 0.3333, 0.6667, 0.1822], ["N", 0.3333, 0.1667, 0.1822], ["N", 0.5, 0.5, 0.1822], ["N", 0.6667, 0.8333, 0.1822], ["N", 0.5, 0.0, 0.1822], ["N", 0.6667, 0.3333, 0.1822], ["N", 0.8333, 0.6667, 0.1822], ["N", 0.8333, 0.1667, 0.1822], ["Ga", 0.0, 0.5, 0.2245], ["Ga", 0.1667, 0.8333, 0.2245], ["Ga", 0.0, 0.0, 0.2245], ["Ga", 0.1667, 0.3333, 0.2245], ["Ga", 0.3333, 0.6667, 0.2245], ["Ga", 0.3333, 0.1667, 0.2245], ["Ga", 0.5, 0.5, 0.2245], ["Ga", 0.6667, 0.8333, 0.2245], ["Ga", 0.5, 0.0, 0.2245], ["Ga", 0.6667, 0.3333, 0.2245], ["Ga", 0.8333, 0.6667, 0.2245], ["Ga", 0.8333, 0.1667, 0.2245], ["N", 0.1667, 0.6667, 0.2383], ["N", 0.3333, 1.0, 0.2383], ["N", 0.1667, 0.1667, 0.2383], ["N", 0.3333, 0.5, 0.2383], ["N", 0.5, 0.8333, 0.2383], ["N", 0.5, 0.3333, 0.2383], ["N", 0.6667, 0.6667, 0.2383], ["N", 0.8333, 1.0, 0.2383], ["N", 0.6667, 0.1667, 0.2383], ["N", 0.8333, 0.5, 0.2383], ["N", 0.0, 0.8333, 0.2383], ["N", 1.0, 0.3333, 0.2383], ["H", 0.3333, 1.0, 0.2604], ["H", 0.1667, 0.1667, 0.2604], ["H", 0.3333, 0.5, 0.2604], ["H", 0.5, 0.8333, 0.2604], ["H", 0.6667, 0.6667, 0.2604], ["H", 0.6667, 0.1667, 0.2604], ["H", 0.8333, 0.5, 0.2604], ["H", 0.0, 0.8333, 0.2604], ["H", 1.0, 0.3333, 0.2604], ["O", 0.5373, 0.9952, 0.9595], ["O", 0.4704, 0.8731, 0.8996], ["O", 0.481, 0.6497, 0.6948], ["Ta", 0.147, 0.9101, 0.8822], ["Sc", 0.3088, 0.1276, 0.8317], ["Ta", 0.1247, 0.658, 0.9332], ["O", 0.7917, 0.3245, 0.804], ["O", 0.849, 0.1736, 0.6477], ["Sc", 0.6013, 0.6285, 0.7303], ["O", 0.9825, 0.489, 0.6458], ["O", 0.9572, 0.6409, 0.7987], ["O", 0.8602, 0.2607, 0.9032], ["Sc", 0.6739, 0.6789, 0.6672], ["Sc", 0.1276, 0.9951, 0.7755], ["O", 0.8755, 0.9954, 0.879], ["O", 0.5898, 0.1621, 0.8351], ["O", 0.6441, 0.3494, 0.6465], ["Ta", 0.2977, 0.3229, 0.7686], ["O", 0.1102, 0.9917, 0.9126], ["O", 0.3582, 0.1814, 0.9591], ["O", 0.5491, 0.9455, 0.7917], ["O", 0.3601, 0.3238, 0.913], ["O", 0.4497, 0.1698, 0.6983], ["O", 0.2246, 0.1806, 0.7995], ["Sc", 0.0241, 0.3406, 0.9372], ["O", 0.2944, 0.8528, 0.705], ["O", 0.328, 0.0046, 0.8635], ["Sc", 0.8299, 0.6121, 0.889], ["Sc", 0.3343, 0.8258, 0.6641], ["Sc", 0.9538, 0.1509, 0.738], ["O", 0.4854, 0.5083, 0.6467], ["O", 0.0106, 0.0346, 0.6474], ["O", 0.4672, 0.3131, 0.8409], ["Ta", 0.5107, 0.3053, 0.9316], ["O", 0.1706, 0.3243, 0.9612], ["O", 0.903, 0.1101, 0.8304], ["Sc", 0.5191, 0.0426, 0.8727], ["Ta", 0.3303, 0.5179, 0.6741], ["Sc", 0.1392, 0.6884, 0.7303], ["O", 0.749, 0.0539, 0.7139], ["O", 0.1996, 0.794, 0.9016], ["O", 0.0023, 0.0215, 0.9599], ["Sc", 0.1858, 0.1739, 0.9389], ["O", 0.1389, 0.8678, 0.7456], ["Sc", 0.7055, 0.1637, 0.9339], ["O", 0.7893, 0.7038, 0.7527], ["O", 0.9739, 0.7839, 0.8655], ["O", 0.9905, 0.0044, 0.7471], ["O", 0.8092, 0.6758, 0.9626], ["O", 0.8058, 0.8321, 0.6957], ["O", 0.1652, 0.345, 0.6462], ["O", 0.1411, 0.7914, 0.9605], ["O", 0.829, 0.6744, 0.6444], ["Ta", 0.1668, 0.1577, 0.6725], ["O", 0.6458, 0.4869, 0.9143], ["O", 0.456, 0.4628, 0.7512], ["O", 0.7643, 0.4688, 0.8583], ["Sc", 0.9753, 0.6519, 0.6634], ["O", 0.5188, 0.4743, 0.961], ["O", 0.6256, 0.9631, 0.8516], ["O", 0.6635, 0.4887, 0.8007], ["O", 0.4785, 0.9794, 0.6457], ["Ta", 0.5126, 0.8353, 0.9362], ["Ta", 0.2744, 0.524, 0.8325], ["O", 0.2784, 0.9637, 0.8024], ["Sc", 0.6155, 0.8016, 0.8713], ["Ta", 0.6481, 0.3639, 0.8292], ["Ta", 0.353, 0.8455, 0.7958], ["Sc", 0.0048, 0.3433, 0.6676], ["O", 0.7423, 0.7841, 0.8397], ["O", 0.5072, 0.6632, 0.9162], ["O", 0.2999, 0.1564, 0.7498], ["O", 0.3189, 0.7215, 0.8262], ["O", 0.5459, 0.1838, 0.9082], ["Ta", 0.6304, 0.9835, 0.7468], ["Ta", 0.9228, 0.9525, 0.8404], ["O", 0.3107, 0.3408, 0.6893], ["O", 0.3334, 0.6537, 0.645], ["O", 0.4278, 0.6103, 0.8611], ["O", 0.3116, 0.1841, 0.6461], ["Sc", 0.8943, 0.9704, 0.9218], ["O", 0.1817, 0.5246, 0.9156], ["O", 0.3313, 0.455, 0.8029], ["O", 0.1214, 0.0451, 0.8529], ["O", 0.951, 0.5896, 0.9159], ["O", 0.1769, 0.3892, 0.8624], ["O", 0.6296, 0.7786, 0.9631], ["O", 0.8549, 0.2086, 0.9621], ["O", 0.1639, 0.0242, 0.6976], ["Sc", 0.5149, 0.3484, 0.6736], ["O", 0.0024, 0.4957, 0.7521], ["O", 0.6482, 0.3045, 0.9589], ["O", 0.1403, 0.3087, 0.753], ["O", 0.2713, 0.7288, 0.7659], ["O", 0.156, 0.8004, 0.6456], ["Sc", 0.9424, 0.8266, 0.7235], ["O", 0.6862, 0.8506, 0.6462], ["Ta", 0.3307, 0.0342, 0.7222], ["Sc", 0.7169, 0.0979, 0.8145], ["Sc", 0.8195, 0.005, 0.6732], ["O", 0.0956, 0.4785, 0.8147], ["O", 0.5873, 0.8032, 0.746], ["Sc", 0.9696, 0.2145, 0.8756], ["O", 0.3436, 0.7137, 0.9584], ["O", 0.7924, 0.1018, 0.7699], ["O", 0.988, 0.6808, 0.7049], ["O", 0.0364, 0.5037, 0.9621], ["O", 0.7784, 0.7576, 0.9083], ["O", 0.1724, 0.5109, 0.692], ["O", 0.6344, 0.5275, 0.697], ["Sc", 0.8036, 0.6897, 0.7946], ["Sc", 0.3262, 0.487, 0.8976], ["O", 0.0555, 0.2007, 0.9119], ["Ta", 0.6577, 0.6401, 0.9399], ["Ta", 0.9617, 0.482, 0.7906], ["O", 0.4772, 0.0217, 0.7441], ["O", 0.7098, 0.9739, 0.9244], ["O", 0.0131, 0.1809, 0.6934], ["O", 0.9611, 0.896, 0.8039]]}, "definitions": "The barrier for holes is the channel's valence edge less the insulator's, and that for electrons is the insulator's conduction edge less the channel's. By our own rule, the glass's valence edge passes over one filled level for every 20 anions, which in oxides usually puts it 0.2 to 0.7 eV under the highest, and with nitrogen can put it further. Its conduction edge passes over up to as many empty levels that are spread over fewer than ten atoms.", "run_times": ["r²SCAN and HSE06 on the channel's crystal (4 atoms): 11 s on 16 vCPUs (Intel Xeon).", "melt, quench and vibrations of the glass with PET-MAD, 6 runs (104 atoms): 848 to 2,731 s each on 4 vCPUs (AMD EPYC, Intel Xeon).", "r²SCAN relaxation of the glass in the DFT code, 6 runs (104 atoms): 116 to 658 s each on 16 vCPUs (AMD EPYC, Intel Xeon).", "levels of the glass in the DFT code, once with HSE06 and twice with dielectric-dependent PBE0, 6 runs (104 atoms): 251 to 586 s each on 16 vCPUs (AMD EPYC, Intel Xeon).", "melt and quench of the insulator on the channel with PET-MAD, 10 runs (287 atoms): 589 to 1,990 s each on 16 vCPUs (AMD EPYC, Intel Xeon).", "r²SCAN relaxation of the stack in the DFT code, 10 runs (377 atoms): 336 to 905 s each on 16 vCPUs (AMD EPYC, Intel Xeon)."]}